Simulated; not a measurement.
{"formula": "LaBiSe3", "space_group": "Pnma", "property": "band gap", "method": {"name": "HSE06, without phonons or spin–orbit coupling, but for the values that name the coupling", "program": "dft", "known_error": "In our tests on 56 compounds of Tl, Pb or Bi, HSE06 without spin–orbit coupling missed the measured gap by 0.5 eV on average, and was usually too wide."}, "notes": ["HSE06's band edges were sought on its k-mesh, at points where the ground state's bands lie at or near their edges, and where its own levels pointed to a narrower gap. So a place that symmetry doesn't fix is usually taken from those bands, and is only rough.", "The change that spin–orbit coupling makes to the gap is from HSE06 made self-consistent with it.", "HSE06's band edges weren't searched for again with the coupling, so its gap with that may really be narrower.", "In our tests on 16 gaps under 4 eV, HSE06 with the coupling was 0.2 eV narrower than measured on average, and it can be 1 eV narrower in an ionic crystal.", "Coordinates of k are in the reciprocal axes of the conventional cell."], "caution": "The crystal's structure or ground state is in some doubt; see the notes after the results.", "structure": {"cell": {"a": 8.023, "b": 4.188, "c": 16.242}, "sites": [["La", "4c", 0.1319, 0.25, 0.1987], ["Bi", "4c", 0.2806, 0.25, 0.9547], ["Se", "4c", 0.0039, 0.25, 0.3933], ["Se", "4c", 0.1559, 0.25, 0.7818], ["Se", "4c", 0.3742, 0.25, 0.5643]], "relaxed_in": "r²SCAN+rVV10", "starting_structure": "a calculated one from the Alexandria database"}, "values": {"band_gap_eV": 1.73, "gap_type": "indirect, but nearly direct", "valence_top_at": "Γ", "conduction_bottom_at": "near k = (0, 0, 0.39)", "least_direct_gap_eV": 1.76, "least_direct_gap_at": "near k = (0, 0, 0.28)", "band_gap_with_spin_orbit_eV": 1.27, "least_direct_gap_with_spin_orbit_eV": 1.3}, "ground_state": {"method": "r²SCAN+rVV10", "program": "dft", "energy_above_hull_meV_per_atom": 22, "band_gap_eV": 1.43, "band_gap_with_spin_orbit_eV": 1.05, "magnetic_order": "none"}, "notes_on_the_results": {"notes": ["At their nearest, the two edges' k-points lie 0.15 Å⁻¹ apart.", "The remaining notes are on the crystal's structure and ground state.", "The ground state's band edges weren't searched for again with spin–orbit coupling, so its gap with that may be too wide."]}, "run_times": {"this_property": ["HSE06 single point with band energies (20 atoms, 30 k-points, bands at 6 k-points): 61 s on 32 vCPUs (Intel Xeon).", "HSE06 single point with band energies (20 atoms, 8 k-points, bands at 3 k-points): 18 s on 16 vCPUs (AMD EPYC).", "HSE06+SOC single point with band energies (20 atoms, 8 k-points, bands at 3 k-points): 2.2 min on 32 vCPUs (Intel Xeon).", "Together these used 1.8 vCPU-hours."]}}